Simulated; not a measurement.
{"series": "Adatoms on one layer of pseudomorphic Rh on Ir(111)", "what_changes": "the adatom", "about": "These values are gathered from the members' own records, and the series may have further members that aren't given here. A pair of members is compared in the methods that have both. The methods disagree on it if two put it in opposite orders, each by more than any stated margin, and it's otherwise too close to tell if one is within that margin. Signs are counted likewise. A percentage is null where the mean size is within the margin. Agreement between methods doesn't show that they're right.", "quantities": [{"quantity": "barrier for hopping, in the easiest direction, in eV", "methods_and_checks": ["Plane-wave PAW in the DFT code. Sites and paths were searched on a learned potential that was corrected to each member's first method, and were converged in every semilocal one, while any hybrid's values are single points. A barrier for hopping is the highest saddle on the lowest route that was found from the adatom's lowest site to a copy of it, less that site's energy. On flat faces, mostly of metals, r²SCAN+rVV10's barriers have a median error of 26% against 87 measurements, which misses our mark of 20%. No strained, capped, alloyed or partly covered metal was among them."], "members": [{"member": "Co", "r²SCAN+rVV10": 0.152, "PBEsol": 0.232, "RPBE": 0.181}, {"member": "Cu", "note": "Its own record lists a doubt.", "r²SCAN+rVV10": 0.128, "PBEsol": 0.13, "RPBE": 0.106}, {"member": "Mo", "note": "Its own record lists a doubt.", "r²SCAN+rVV10": 0.51, "PBEsol": 0.505, "RPBE": 0.472}, {"member": "Ru", "note": "Its own record lists a doubt.", "r²SCAN+rVV10": 0.202, "PBEsol": 0.249, "RPBE": 0.199}, {"member": "Rh", "note": "Its own record lists a doubt.", "r²SCAN+rVV10": 0.163, "PBEsol": 0.163, "RPBE": 0.135}, {"member": "W", "note": "Its own record lists a doubt.", "r²SCAN+rVV10": 0.559, "PBEsol": 0.551, "RPBE": 0.523}, {"member": "Ir", "note": "Its own record lists a doubt.", "r²SCAN+rVV10": 0.253, "PBEsol": 0.252, "RPBE": 0.222}], "agreement": {"margin": 0.02, "all methods": {"on_each_member's_sign": {"agree": 7, "disagree": 0}, "on_each_pair's_order": {"agree": 17, "disagree": 0, "too_close_to_tell": 4}}, "PBEsol against r²SCAN+rVV10": {"on_each_member's_sign": {"agree": 7, "disagree": 0}, "on_each_pair's_order": {"agree": 17, "disagree": 0, "too_close_to_tell": 4}, "mean_difference": 0.0164, "mean_absolute_difference_as_percent_of_the_mean_size": 7.3, "mean_absolute_difference_in_changes_between_members_as_percent_of_their_mean_size": 17.7}, "RPBE against r²SCAN+rVV10": {"on_each_member's_sign": {"agree": 7, "disagree": 0}, "on_each_pair's_order": {"agree": 19, "disagree": 0, "too_close_to_tell": 2}, "mean_difference": -0.0184, "mean_absolute_difference_as_percent_of_the_mean_size": 9.5, "mean_absolute_difference_in_changes_between_members_as_percent_of_their_mean_size": 13.1}}}, {"quantity": "adsorption energy, in eV", "methods_and_checks": ["Plane-wave PAW in the DFT code. Sites and paths were searched on a learned potential that was corrected to each member's first method, and were converged in every semilocal one, while any hybrid's values are single points. An adsorption energy is from the clean slab and the free atom, and is negative where the atom binds. Against 26 measured adsorption energies of metal atoms, nearly all on metals, r²SCAN+rVV10's median error is 26% (0.53 eV; always guessing the measured median gives 15%), and it binds too strongly in 21. That misses our mark of 10%."], "members": [{"member": "Co", "r²SCAN+rVV10": -3.849, "PBEsol": -4.365, "RPBE": -3.183}, {"member": "Cu", "note": "Its own record lists a doubt.", "r²SCAN+rVV10": -3.497, "PBEsol": -3.443, "RPBE": -2.621}, {"member": "Mo", "note": "Its own record lists a doubt.", "r²SCAN+rVV10": -4.47, "PBEsol": -5.509, "RPBE": -4.176}, {"member": "Ru", "note": "Its own record lists a doubt.", "r²SCAN+rVV10": -4.638, "PBEsol": -5.253, "RPBE": -3.917}, {"member": "Rh", "note": "Its own record lists a doubt.", "r²SCAN+rVV10": -4.159, "PBEsol": -4.852, "RPBE": -3.574}, {"member": "W", "note": "Its own record lists a doubt.", "r²SCAN+rVV10": -6.334, "PBEsol": -7.134, "RPBE": -5.762}, {"member": "Ir", "note": "Its own record lists a doubt.", "r²SCAN+rVV10": -5.173, "PBEsol": -5.775, "RPBE": -4.384}], "agreement": {"margin": 0.02, "all methods": {"on_each_member's_sign": {"agree": 7, "disagree": 0}, "on_each_pair's_order": {"agree": 20, "disagree": 1}}, "PBEsol against r²SCAN+rVV10": {"on_each_member's_sign": {"agree": 7, "disagree": 0}, "on_each_pair's_order": {"agree": 20, "disagree": 1}, "mean_difference": -0.602, "mean_absolute_difference_as_percent_of_the_mean_size": 13.4, "mean_absolute_difference_in_changes_between_members_as_percent_of_their_mean_size": 33.8}, "RPBE against r²SCAN+rVV10": {"on_each_member's_sign": {"agree": 7, "disagree": 0}, "on_each_pair's_order": {"agree": 20, "disagree": 1}, "mean_difference": 0.643, "mean_absolute_difference_as_percent_of_the_mean_size": 14.0, "mean_absolute_difference_in_changes_between_members_as_percent_of_their_mean_size": 19.9}}}]}